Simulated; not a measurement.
{"formula": "C22H28CuN2O10", "space_group": "P-1", "property": "effective masses", "method": {"name": "r²SCAN+rVV10 without spin–orbit coupling or phonons, as the bare bands' conductivity masses, averaged over each edge's carriers at 300 K", "program": "The DFT code and BoltzTraP2 26.3.1"}, "notes": ["A carrier's mass is the harmonic mean over directions.", "The distance to the next band is the least at one k-point, among the states within 0.1 eV of the edge.", "A density-of-states mass is that of one band with both spins which would hold as many carriers.", "The moments are held in their order, which a real crystal may have lost at 300 K. Another order, even of nearly the same energy, can halve or double a heavy mass.", "Values are capped at 50 mₑ. A heavier mass is only rough, and the interpolation's noise can make it far too light.", "Coordinates of k are in the reciprocal axes of the conventional cell.", "The remaining notes are on the crystal's structure and ground state.", "r²SCAN binds monovalent Cu in oxides too weakly against divalent Cu and the metal, by about 0.1 eV for each Cu atom in our test against measurement. So it makes Cu₂O unstable against CuO and Cu, though the real one is stable.", "Without a U, the gap in r²SCAN+rVV10 of a compound with moments on an open d shell can be several times too narrow.", "r²SCAN+rVV10 can choose the wrong magnetic order, or give one to a crystal that really has none."], "caution": "Some of these results are doubtful; see the notes after them.", "structure": {"cell": {"a": 7.589, "b": 8.133, "c": 9.216, "alpha": 85.28, "beta": 89.02, "gamma": 79.92}, "sites": [["N", "2i", 0.3308, 0.5229, 0.8794], ["H", "2i", 0.019, 0.4699, 0.3084], ["H", "2i", 0.067, 0.2746, 0.2342], ["H", "2i", 0.1813, 0.4126, 0.0372], ["H", "2i", 0.2193, 0.3035, 0.8785], ["H", "2i", 0.227, 0.3352, 0.3489], ["H", "2i", 0.2349, 0.1827, 0.5872], ["H", "2i", 0.2959, 0.777, 0.8391], ["H", "2i", 0.3969, 0.2932, 1.0026], ["H", "2i", 0.425, 0.4287, 0.682], ["H", "2i", 0.4071, 0.5701, 0.186], ["H", "2i", 0.4953, 0.0465, 0.3215], ["H", "2i", 0.4375, 0.1456, 0.7504], ["H", "2i", 0.4869, 0.6205, 0.7174], ["H", "2i", 0.5283, 0.0368, 0.128], ["Cu", "1a", 0, 0, 0], ["C", "2i", -0.0007, 0.1156, 0.6993], ["C", "2i", 0.0036, 0.2601, 0.4593], ["C", "2i", 0.0848, 0.3396, 0.3308], ["C", "2i", 0.092, 0.1876, 0.5801], ["C", "2i", 0.1892, 0.8822, 0.3163], ["C", "2i", 0.2481, 0.6763, 0.9072], ["C", "2i", 0.2775, 0.8081, 0.4491], ["C", "2i", 0.2794, 0.3746, 0.9538], ["C", "2i", 0.2896, 0.9605, 0.2055], ["C", "2i", 0.4671, 0.4991, 0.7675], ["C", "2i", 0.48, 0.9771, 0.2271], ["O", "2i", 0.0922, 0.052, 0.8097], ["O", "2i", 0.1279, 0.7063, 0.9985], ["O", "2i", 0.1738, 0.7345, 0.5556], ["O", "2i", 0.2248, 0.0218, 0.0841], ["O", "2i", 0.4331, 0.7976, 0.4836]], "relaxed_in": "r²SCAN+rVV10", "starting_structure": "a measured one from the Crystallography Open Database"}, "values": {"electron_mass_mₑ": 29, "electron_masses_by_direction_mₑ": {"along a": 9.9, "at 9° from [01−1]": "over 50", "at 16° from [011]": "over 50"}, "electron_density_of_states_mass_mₑ": 9.2, "effective_density_of_conduction_states_at_300_K_per_cm3": 7e+20, "conduction_bottom_at": "zone-boundary point k = (0.5, 0, 0)", "distance_to_the_next_conduction_band_of_its_spin_eV": 0.61, "distance_to_the_conduction_bottom_of_the_other_spin_eV": 0.63, "hole_mass_mₑ": "over 50", "hole_masses_by_direction_mₑ": {"at 12° from a": "over 50", "at 12° from the normal to the ac plane": "over 50", "normal to the ab plane": "over 50"}, "hole_density_of_states_mass_mₑ": 13, "effective_density_of_valence_states_at_300_K_per_cm3": 1.1e+21, "valence_top_at": "zone-boundary point k = (0.5, 0.5, 0)", "distance_to_the_next_valence_band_of_its_spin_eV": 0.41, "distance_to_the_valence_top_of_the_other_spin_eV": 0.08}, "ground_state": {"method": "r²SCAN+rVV10", "program": "dft", "energy_above_hull_meV_per_atom": 193, "magnetic_order": "ferromagnetic", "kind_of_order_is_decided_in_this_method": false}, "notes_on_the_results": {"notes": ["The conduction band comes within 0.02 eV of its bottom at the zone-boundary point k = (0.5, 0.5, 0.5) too.", "Electrons, whose edge lies at the zone-boundary point k = (0.5, 0, 0): 9.89 mₑ along a, 590 at 9° from [01−1] and 6700 at 16° from [011], with a harmonic mean of 29.1. Their band comes within 0.02 eV of that edge at the zone-boundary point k = (0.5, 0.5, 0.5), where the gap counts as direct. Their density-of-states mass, that of one band with both spins which would hold as many carriers as all their valleys do, is 9.21 mₑ. At the edge's own wavevector, the next band of its spin lies 0.75 eV higher. Among the states within 0.1 eV of the edge, that vertical distance falls to about 0.61 eV. The other spin's edge lies about 0.63 eV higher.", "The valence band comes within 0.02 eV of its top at the zone-boundary point k = (0.5, 0.5, 0.5) too.", "Holes, whose edge lies at the zone-boundary point k = (0.5, 0.5, 0): 110 mₑ at 12° from a, 140 at 12° from the normal to the ac plane and 3600 normal to the ab plane, with a harmonic mean of 180. Their band comes within 0.02 eV of that edge at the zone-boundary point k = (0.5, 0.5, 0.5), where the gap counts as direct. Their density-of-states mass, that of one band with both spins which would hold as many carriers as all their valleys do, is 12.6 mₑ. At the edge's own wavevector, the next band of its spin lies 0.72 eV lower. Among the states within 0.1 eV of the edge, that vertical distance falls to about 0.41 eV. The other spin's edge lies about 0.08 eV lower.", "HSE06 puts the valence top at zone-boundary point k = (0.5, 0, 0), so the holes' masses may differ from these.", "The gap of these bands, 1.76 eV, is well under HSE06's, 3.95, but HSE06 can overstate the gaps of such compounds, so either may be the nearer.", "The remaining notes are on the crystal's structure and ground state.", "Its volume ends 7% smaller than in the measured structure from which it began. The calculation leaves out thermal and zero-point expansion.", "The magnetic order is undecided, since the lowest states are too close to rank with confidence. The spins lie 7.6 Å or more apart and hardly couple, so they would be paramagnetic at all but the lowest temperatures."], "on_the_method": {"known_error": "We have no test on magnets or on crystals of molecules or on bands as narrow as its electrons' and holes', whose masses depend strongly on the functional, and whose real carriers often hop as small polarons."}}, "run_times": {"this_property": ["r²SCAN+rVV10 single point with band energies, 4 runs (63 atoms, 80 k-points, spin-polarised): from 79 s (bands at 320 k-points) to 3.1 min (bands at 237 k-points) on 16 vCPUs, summing to 8.6 min.", "BoltzTraP2, band interpolation and Boltzmann transport (63 atoms, 4 bands, 255 irreducible k-points): 4 s on 4 vCPUs (Intel Xeon).", "Together these used 2.3 vCPU-hours."]}}